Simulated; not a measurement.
{"formula": "LiCuIn2S4", "space_group": "I-4", "property": "spin–orbit splittings at the band edges", "method": {"name": "r²SCAN with spin–orbit coupling", "program": "dft", "known_error": "In our tests on 11 semiconductors with no atom heavier than tellurium, r²SCAN's split-off energies were typically 5% under the measured ones (in Carrier and Wei, arXiv:cond-mat/0403409), while its gaps are usually too narrow, and its spin splittings have had only one test against measurement (Sakano et al., arXiv:1205.3005)."}, "notes": ["The bands, and so the gap, were made self-consistent with spin–orbit coupling, with no atom moved.", "The remaining notes are on the crystal's structure and ground state.", "r²SCAN puts Cu's and Ag's filled d levels too high, so such a compound's gap is typically 0.6 to 1.1 eV too narrow, and can close."], "caution": "Some of these results are doubtful; see the notes after them.", "structure": {"cell": {"a": 5.59, "c": 11.224}, "sites": [["Li", "2a", 0, 0, 0], ["Cu", "2c", 0, 0.5, 0.25], ["In", "2b", 0, 0, 0.5], ["In", "2d", 0, 0.5, 0.75], ["S", "8g", 0.2323, 0.258, 0.1286]], "relaxed_in": "r²SCAN", "starting_structure": "a calculated one, made by putting other elements into a structure from the Materials Project or the Crystallography Open Database and relaxing it with the learned potential PET-OMat"}, "values": {"r²SCAN_gap_without_the_coupling_eV": 1.15, "r²SCAN_gap_with_the_coupling_eV": 1.12, "valence_top_at": "Γ", "conduction_bottom_at": "Γ", "valence_spin_splitting_meV": 0, "valence_spin_splitting_coefficient_α_eV_Å": 0.09, "conduction_spin_splitting_meV": 0, "conduction_spin_splitting_coefficient_α_eV_Å": "under 0.05"}, "ground_state": {"method": "r²SCAN", "program": "dft", "energy_above_hull_meV_per_atom": 4, "magnetic_order": "none"}, "notes_on_the_results": {"notes": ["r²SCAN's gap with the coupling, 1.12 eV, is well under HSE06's with spin–orbit coupling, 1.97, which can make the spin splittings many times too large.", "Without the coupling, the valence edge at Γ has three levels within 16 meV. With it, the second pair of levels there lies 46 meV lower than the first, and the third 53 meV lower. The closest fit to one threefold level has a split-off energy of 48 meV, with the reverse of the coupling's sign in p orbitals. That doesn't count as a value, since unrelated levels can fit so small an energy by chance.", "Without the coupling, the conduction edge isn't a threefold level that lies clear of the other bands, so it gets no split-off energy.", "Spins at the valence edge: the band's two branches lie within 1 meV of each other. Near Γ they part by 2αk, with a linear coefficient α of 0.09 eV Å across [0 0 1] and next to nothing along it. The spins turn the opposite way to k as k goes round the point, in Dresselhaus's pattern. Their component along any one axis makes up at most 50% of their squared length, with each direction of k weighted by its splitting squared. Rashba's pattern makes up 0% of the spins' squared length, with the same weights.", "Spins at the conduction edge: the band's two branches lie within 1 meV of each other. Near Γ they have no splitting that is linear in k, or one with a coefficient under 0.05 eV Å. The fit gives about 0.033, which is too small to be resolved here."]}, "run_times": {"this_property": ["r²SCAN+SOC single point with band energies (8 atoms, 4×4×4 k-mesh, with a search for the band edges over many further k-points): 15 s on 16 vCPUs (Intel Xeon)."]}}